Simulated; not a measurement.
{"formula": "HfGeO4", "space_group": "I4_1/a", "property": "thermal expansion", "method": {"name": "the quasi-harmonic approximation to first order (Grüneisen's relation), by finite displacements in r²SCAN", "program": "The DFT code for the forces and stresses, with our own scripts for the phonons and their sums", "known_error": "In our test of r²SCAN on 31 insulators without moments, mostly simple and all bonded in three dimensions, the mean coefficient near 300 K was typically 9% from the measured one, and nine in ten were within 20%, while the seven whose axes were compared, all uniaxial, were typically 1 × 10⁻⁶/K off along an axis and 4 at worst, which a crystal that expands more may exceed."}, "notes": ["The phonons are frozen waves at 3 special wavevectors, in supercells of up to 24 atoms, with the crystal pulled and pushed by up to 0.8%.", "The modes and the stiffness are kept as at 0 K, so above 300 K a real crystal's coefficient usually rises further than these do.", "The full quasi-harmonic approximation, which lets the crystal soften as it swells and here, as a simplification, takes each frequency as a straight line in the strain, tends to overshoot in insulators.", "The listed modes are at the volume of 0 K, and their Grüneisen parameters are for pressure from all sides. A single mode's is less sure than a group's, above all at a low frequency.", "Left out are defects, melting and other changes of phase, and any anharmonicity beyond the modes' shift with strain.", "A mean coefficient is over the directions, and at one temperature unless a range is named. The bulk moduli are Reuss's bound. Those at 0 and 300 K are the static lattice's at those temperatures' volumes, so they have only the softening that comes from swelling. The modes are grouped by frequency, and their Grüneisen parameters are weighted by heat capacity. Those, the thermal pressures and any compliances are at the volume of 0 K with zero-point motion, and the mean coefficient is the thermal pressure over three times the modulus there.", "Wavevectors q are in the reciprocal axes of the conventional cell.", "The values leave out spin–orbit coupling.", "The remaining notes are on the crystal's structure and ground state.", "The gap in r²SCAN is typically 20 to 30% too narrow, by our tests."], "values": {"mean_linear_expansion_at_300_K_1e-6_per_K": 4.7, "expansion_by_axis_at_300_K_1e-6_per_K": {"a": 3.4, "b": 3.4, "c": 7.2}, "thermal_pressure_by_axis_at_300_K_MPa_per_K": {"a": 3.1, "b": 3.1, "c": 3.4}, "compliances_at_0_K_per_TPa": {"S11 + S12": 2.02, "S13": -0.86, "S33": 3.75}, "mean_linear_expansion_by_temperature_1e-6_per_K": {"100 K": 1.7, "200 K": 3.5, "300 K": 4.7, "400 K": 5.4, "500 K": 5.8, "700 K": 6.2, "1000 K": 6.5, "1300 K": 6.6}, "mean_linear_expansion_from_300_to_1000_K_1e-6_per_K": 6.0, "fully_quasi_harmonic_expansion_at_300_K_1e-6_per_K": 4.8, "mean_gruneisen_parameter_at_300_K": 1.13, "mean_frequency_by_third_of_the_modes_cm-1": {"lowest": 171, "middle": 374, "highest": 683}, "gruneisen_parameter_by_third_of_the_modes": {"lowest": 1.1, "middle": 1.0, "highest": 1.4}, "part_of_mean_expansion_by_third_of_the_modes_1e-6_per_K": {"lowest": 2.0, "middle": 1.5, "highest": 1.2}, "thermal_pressure_at_300_K_MPa_per_K": 3.2, "zero_point_swelling_percent_of_volume": 0.62, "volume_at_300_K_Å3_per_atom": 10.42, "density_at_300_K_g_per_cm3": 8.37, "static_bulk_modulus_GPa": 235, "bulk_modulus_at_0_K_GPa": 230, "bulk_modulus_at_300_K_GPa": 227, "heat_capacity_at_constant_pressure_at_300_K_J_per_K_mol_atoms": 18.0, "specific_heat_at_300_K_J_per_g_K": 0.342, "calculated_wavevectors": [{"at": "q = (0, 0, 1)", "percent_of_zone": 25.0, "modes_as_cm-1_and_gruneisen_parameter": [[77, 3.0], [77, 3.0], [115, 0.9], [115, 0.9], [149, 2.1], [149, 2.1], [189, 1.7], [189, 1.7], [193, -0.91], [193, -0.91], [219, 1.22], [219, 1.22], [244, 1.02], [244, 1.02], [321, 0.62], [321, 0.62], [362, 0.96], [362, 0.96], [401, 0.46], [401, 0.46], [441, 1.38], [441, 1.38], [492, 1.17], [492, 1.17], [511, 1.74], [511, 1.74], [626, 1.35], [626, 1.35], [682, 1.45], [682, 1.45], [735, 1.39], [735, 1.39], [782, 1.34], [782, 1.34], [782, 1.17], [782, 1.17]]}, {"at": "q = (1/2, 0, 1/2)", "percent_of_zone": 50.0, "modes_as_cm-1_and_gruneisen_parameter": [[94, -0.2], [110, 1.9], [123, 0.1], [136, 1.6], [159, 0.8], [182, 1.17], [198, 0.94], [202, 1.99], [216, 1.11], [223, 1.86], [235, 0.97], [242, 0.15], [255, 1.12], [259, 1.12], [287, 0.36], [318, 0.1], [319, 0.72], [361, 0.72], [374, 1.28], [389, 0.91], [441, 1.3], [443, 1.4], [498, 1.63], [501, 1.27], [522, 1.47], [532, 1.18], [553, 1.42], [591, 1.53], [656, 1.6], [693, 1.44], [722, 1.39], [754, 1.35], [766, 1.14], [783, 1.23], [799, 1.2], [829, 1.12]]}, {"at": "q = (1/2, 1/2, 0)", "percent_of_zone": 25.0, "modes_as_cm-1_and_gruneisen_parameter": [[108, 1.5], [108, 1.5], [119, 1.3], [119, 1.3], [147, 1.0], [147, 1.0], [189, 1.03], [189, 1.03], [236, 0.31], [236, 0.31], [267, 0.98], [267, 0.98], [269, 1.25], [269, 1.25], [288, 0.31], [288, 0.31], [364, 1.22], [364, 1.22], [384, 1.0], [384, 1.0], [439, 1.82], [439, 1.82], [498, 1.62], [498, 1.62], [528, 1.22], [528, 1.22], [551, 1.23], [551, 1.23], [682, 1.43], [682, 1.43], [714, 1.37], [714, 1.37], [791, 1.2], [791, 1.2], [798, 1.22], [798, 1.22]]}]}, "measured": ["The measured bulk modulus is 242 GPa, by x-ray diffraction under pressure, on a powder (Panchal et al., Journal of Physics: Condensed Matter, 2006).", "Measured: bulk modulus 242 GPa.", "Measured: volume 10.34 Å³/atom (diffraction)."], "structure": {"origin_choice": 2, "cell": {"a": 4.854, "c": 10.52}, "sites": [["Hf", "4a", 0, 0.25, 0.125], ["Ge", "4b", 0, 0.25, 0.625], ["O", "16f", 0.1725, 0.0183, 0.2933]], "relaxed_in": "r²SCAN", "starting_structure": "a measured one from the Crystallography Open Database"}, "ground_state": {"method": "r²SCAN", "program": "dft", "energy_above_hull_meV_per_atom": 0, "magnetic_order": "none"}, "notes_on_the_results": {"notes": ["As a check, a set that samples the zone more coarsely (one special wavevector, in a supercell of 24 atoms) gives a mean coefficient of 4.7 × 10⁻⁶/K and a mean Grüneisen parameter of 1.13, both at 300 K. Along an axis the two sets' coefficients differ by up to 0.1 × 10⁻⁶/K. Both sets were chosen by the learned potentials PET-OMAD and PET-MAD, which give 5.3 and 4.7 × 10⁻⁶/K for the mean coefficient at 300 K, on structures that the potentials relaxed and DFT didn't.", "In the coarser set of wavevectors, the Grüneisen parameters of the groups of modes differ by up to 0.16, and their mean frequencies by up to 4%.", "Modes with a negative Grüneisen parameter cancel 2% of what the rest adds to the mean coefficient. In the coarser set that share is 0%.", "In DFT the crystal has no imaginary mode at the wavevectors that were calculated for these numbers, near the volume that zero-point motion gives it. It is stable throughout the zone in the learned potentials PET-OMAD, PET-MAD and PET-OMat, on structures that the potentials relaxed and DFT didn't.", "A separate calculation of its harmonic spectrum, by frozen waves, found no imaginary mode at its own wavevectors."]}, "run_times": {"this_property": ["The learned potential PET-OMAD, relaxation, and quasi-harmonic phonons in supercells (12-atom unit cell): 2.0 min on 4 vCPUs (AMD EPYC).", "The learned potential PET-MAD, relaxation, and quasi-harmonic phonons in supercells (12-atom unit cell): 2.8 min on 4 vCPUs (AMD EPYC).", "The learned potential PET-OMat, relaxation, and quasi-harmonic phonons in supercells (12-atom unit cell): 2.0 min on 4 vCPUs (AMD EPYC).", "r²SCAN single point, 12 runs (12 atoms, 200 k-points): 8 to 9 s each on 4 vCPUs (AMD EPYC), summing to 99 s.", "r²SCAN single point, 132 runs: from 9 s (12 atoms, 200 k-points) to 41 s (24 atoms, 48 k-points) on 4 vCPUs (AMD EPYC), summing to 68 min.", "Together these used 5.1 vCPU-hours."]}}